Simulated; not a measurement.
{"formula": "FeF2", "space_group": "Pbca", "property": "effective masses", "method": {"name": "r²SCAN+U without spin–orbit coupling or phonons, as the bare bands' conductivity masses, averaged over each edge's carriers at 300 K", "program": "The DFT code and BoltzTraP2 26.3.1"}, "notes": ["A carrier's mass is the harmonic mean over directions.", "The distance to the next band is the least at one k-point, among the states within 0.1 eV of the edge.", "The moments are held in their order, which a real crystal may have lost at 300 K. Another order, even of nearly the same energy, can halve or double a heavy mass.", "Values are capped at 50 mₑ. A heavier mass is only rough, and the interpolation's noise can make it far too light.", "These masses can depend strongly on the U, and with the same U two codes differed by a quarter in one of our tests. Real carriers in such a crystal may hop as small polarons, which are left out.", "The remaining notes are on the crystal's structure and ground state.", "In our tests on five chlorides and bromides, the gap in r²SCAN with a U was up to 1.5 eV too narrow. We have tested no fluoride, whose gap may be several eV too narrow.", "r²SCAN+U can choose the wrong magnetic order, or give one to a crystal that really has none.", "With a U, an order of the d orbitals can distort a crystal far more than it really does."], "caution": "Some of these results are doubtful; see the notes after them.", "structure": {"cell": {"a": 5.074, "b": 5.201, "c": 5.132}, "sites": [["Fe", "4a", 0, 0, 0], ["F", "8c", 0.1676, 0.1555, 0.3479]], "relaxed_in": "r²SCAN+U (U = 2.5 eV on Fe)", "starting_structure": "a calculated one from the Alexandria database"}, "values": {"electron_mass_mₑ": 0.55, "electron_masses_by_direction_mₑ": {"along c": 0.52, "along b": 0.54, "along a": 0.61}, "electron_density_of_states_mass_mₑ": 0.54, "effective_density_of_conduction_states_at_300_K_per_cm3": 1e+19, "conduction_bottom_at": "Γ", "distance_to_the_next_conduction_band_of_its_spin_eV": 0.52, "hole_mass_mₑ": 44, "hole_masses_by_direction_mₑ": {"along c": 30, "along a": 46, "along b": "over 50"}, "hole_density_of_states_mass_mₑ": 23, "effective_density_of_valence_states_at_300_K_per_cm3": 2.8e+21, "valence_top_at": "Γ", "distance_to_the_next_valence_band_of_its_spin_eV": 0.0}, "ground_state": {"method": "r²SCAN+U", "program": "dft", "energy_above_hull_meV_per_atom": 29, "magnetic_order": "antiferromagnetic"}, "notes_on_the_results": {"notes": ["Holes, whose edge lies at Γ: 29.7 mₑ along c, 46.0 along a and 78 along b, with a harmonic mean of 43.9. Their density-of-states mass, with all bands and valleys, is 23.4 mₑ. At the edge's own wavevector, the next band of its spin lies 0.07 eV lower. Among the states within 0.1 eV of the edge, that vertical distance falls to zero.", "The remaining notes are on the crystal's structure and ground state.", "The crystal's relaxation began in space group Pa-3 with 12 atoms in the primitive cell, and didn't keep that symmetry.", "The crystal lies 29 meV per atom above another structure of this formula, a measured one (COD 9007536) in space group P4_2/mnm."], "on_the_method": {"known_error": "We have no test on magnets or on bands as narrow as its holes', whose masses depend strongly on the functional and the U, and whose real carriers often hop as small polarons."}}, "run_times": {"this_property": ["r²SCAN+U single point with band energies, 6 runs (12 atoms, 250 k-points, spin-polarised): from 14 s (bands at 87 k-points) to 29 s (bands at 320 k-points) on 16 vCPUs (Intel Xeon), summing to 2.1 min.", "BoltzTraP2, band interpolation and Boltzmann transport (12 atoms, 6 bands, 336 irreducible k-points): 28 s on 4 vCPUs (Intel Xeon).", "Together these used 35 vCPU-minutes."]}}